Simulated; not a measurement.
{"material": "amorphous Ge₈₅Si₁₀La₅ oxide", "nominal_atomic_percent": {"Ge": 28.57, "La": 1.68, "O": 66.39, "Si": 3.36}, "how_its_cells_were_made": "The learned potential PET-MAD-S 1.6 cooled 6 melts of about 100 atoms (starting temperature 3200 to 3800 K) at 70 to 83 K/ps, with its pressure corrected to DFT's, to 45% of their starting temperature, and then to 300 K in a few ps. VASP, in r²SCAN+rVV10 without spin, then relaxed each glass's atoms and volume at 0 K. Springs kept the hot anions from pairing. So fast a quench leaves more disorder than a real glass has, and the composition may really crystallise or unmix.", "cell": "Number 1 of 6. One cell's values scatter about the glass's.", "atoms_in_the_cell": {"Ge": 29, "La": 2, "O": 67, "Si": 3}, "structure": {"method": "A learned potential's quench, last relaxed in r²SCAN+rVV10 by our DFT code.", "cubic_cell_side_angstrom": 11.431, "positions_angstrom": {"Ge": [[6.65, 7.63, 8.39], [8.05, 4.69, 0.84], [0.38, 5.65, 7.16], [3.43, 8.02, 1.76], [7.06, 5.23, 6.45], [5.17, 8.89, 10.81], [2.46, 10.49, 7.46], [10.27, 4.62, 9.81], [1.08, 3.02, 5.89], [3.84, 6.66, 4.62], [8.91, 4.95, 3.86], [1.29, 8.25, 5.5], [8.03, 3.28, 8.27], [0.03, 0.67, 11.36], [10.41, 2.2, 4.01], [7.69, 0.54, 7.19], [5.36, 2.31, 6.34], [0.6, 3.36, 1.36], [9.94, 8.09, 3.96], [8.66, 9.37, 6.59], [4.53, 11.07, 2.66], [2.96, 11.18, 10.26], [6.23, 2.4, 10.84], [1.11, 6.41, 0.49], [4.13, 9.53, 5.25], [9.68, 10.93, 2.2], [9.57, 10.67, 9.24], [2.81, 2.14, 8.25], [2.0, 4.75, 9.63]], "La": [[0.23, 8.22, 8.96], [8.79, 7.71, 0.15]], "O": [[9.38, 5.26, 11.19], [2.22, 2.92, 0.92], [6.14, 11.05, 2.02], [10.61, 5.79, 8.51], [11.14, 10.99, 1.27], [3.98, 3.66, 2.65], [9.38, 3.2, 9.4], [2.44, 5.91, 10.87], [9.92, 9.35, 10.29], [3.73, 6.73, 2.89], [0.51, 5.11, 1.52], [4.81, 10.9, 4.38], [10.98, 2.27, 0.44], [7.46, 3.14, 0.36], [11.25, 7.13, 11.0], [10.76, 0.43, 9.76], [1.79, 5.84, 8.23], [0.13, 8.58, 4.21], [6.53, 2.87, 9.18], [4.73, 2.74, 0.24], [1.34, 3.05, 7.62], [0.0, 1.74, 5.37], [9.99, 9.69, 7.73], [3.97, 2.84, 7.15], [1.23, 9.35, 6.95], [4.94, 7.97, 5.08], [2.5, 9.33, 4.69], [8.77, 4.14, 2.34], [8.94, 8.18, 5.38], [2.18, 10.0, 9.18], [0.2, 4.57, 5.84], [2.3, 6.77, 5.45], [4.98, 2.45, 4.65], [9.38, 9.22, 2.67], [3.58, 9.67, 2.25], [9.41, 3.48, 4.7], [7.84, 7.27, 9.56], [2.42, 3.21, 4.78], [6.76, 9.49, 11.37], [9.58, 0.74, 3.43], [8.34, 10.95, 5.93], [3.73, 0.94, 9.27], [7.17, 8.95, 7.35], [4.2, 10.32, 11.1], [8.6, 2.01, 7.18], [8.01, 11.3, 8.82], [2.11, 0.73, 7.23], [4.42, 5.03, 4.9], [5.2, 8.27, 9.2], [9.77, 6.45, 3.37], [0.06, 7.28, 6.61], [6.54, 3.56, 6.63], [8.5, 11.15, 0.93], [3.02, 3.38, 9.55], [6.45, 0.68, 10.98], [0.19, 2.9, 2.99], [4.58, 7.69, 0.48], [3.73, 1.07, 2.11], [1.75, 0.43, 11.28], [1.76, 7.81, 1.32], [0.45, 4.17, 10.3], [4.05, 9.97, 6.95], [8.33, 4.9, 7.63], [6.0, 0.79, 6.88], [7.28, 6.2, 1.06], [7.56, 5.58, 4.82], [6.05, 6.41, 7.25]], "Si": [[3.9, 3.61, 4.26], [3.7, 2.58, 1.47], [6.92, 11.0, 0.62]]}}, "density": {"method": "The volume that VASP's r²SCAN+rVV10 gave after the learned potential's quench.", "known_error": "It was 4% from the measured density (root mean square) in 45 oxide glasses and dense films.", "g_per_cm3": 3.94}, "thermal_conductivity": {"method": "Calculated by the harmonic theory of Allen and Feldman, in r²SCAN+rVV10 without spin, by our plane-wave PAW DFT code. That relaxed the cell's atoms again at its volume, to 0.003 eV/Å, and found its force constants by perturbation theory, at 500 eV and Γ. They were interpolated to 4×4×4 wavevectors, with the long-ranged forces of the Born charges. A mode's diffusivity sums its couplings to the others by the heat flux, and we gave that sum's delta function a Gaussian's standard deviation of 1.1 meV, which is four spacings of the lower half of the modes. The modes have Bose–Einstein statistics, and the structure is frozen at every temperature. Anharmonicity, the long free paths of sound waves, any electrons' heat and a film's interfaces are left out.", "known_error": "It usually reads low, and it failed its check on films. For about 55 bulk oxide glasses at room temperature, it gave a median 0.8 of the measured value, and 0.65 to 1.1 for eight in ten. About a quarter of those were measured as diffusivities, which we multiplied by our own heat capacities. For 19 oxide and nitride films the median was 0.8 too, but that range was 0.5 to 1.6, and it predicted the changes between one laboratory's films no better than assuming none. In–Zn and In–Ga–Zn oxides read 0.45 to 0.75, and no oxide of Hf or Zr could be checked. Other temperatures are nearly unchecked, and the cold values can be much lower still, as Si₃N₄'s was at 100 K.", "at_300_k_w_per_m_k": 0.61, "along_x_y_and_z_at_300_k_w_per_m_k": [0.523, 0.645, 0.663], "by_temperature_w_per_m_k": {"100 K": 0.386, "150 K": 0.485, "200 K": 0.543, "250 K": 0.582, "300 K": 0.61, "400 K": 0.648, "500 K": 0.67, "600 K": 0.684}}, "dielectric_response": {"method": "Perturbation theory in r²SCAN+rVV10 by our DFT code, on a shifted 2×2×2 mesh, with the ions' part from the harmonic modes at Γ. One soft mode can dominate that part in a cell.", "known_error": "These weren't themselves checked against measurements. In 356 oxide cells both constants were a median 2% above those of a method in VASP, whose static constant erred by about 25% against measured oxides. That one was 1.6 to 1.8 times too high for five of nine films with much La or Zr, and only 0.4 to 0.6 of the four highest measured constants, those of Nb₂O₅, SrTa₂O₆, LaLuO₃ and a bismuth borate.", "electronic_dielectric_constant": 2.82, "static_dielectric_constant": 6.67, "mean_born_charges_e": {"Ge": 3.33, "La": 3.83, "O": -1.71, "Si": 3.52}}, "run_times": ["r²SCAN+rVV10 relaxation, perturbation theory with a field and Allen–Feldman sums in our DFT code (101 atoms): 767 s on 16 vCPUs (AMD EPYC)."]}